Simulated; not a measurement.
{"formula": "Ba6Co7F26", "space_group": "Cm", "property": "band gap", "method": {"name": "HSE06, without phonons or spin–orbit coupling", "program": "dft", "known_error": "In our tests on 44 magnetic insulators of 3d metals, HSE06 missed the measured gap, mostly an edge of absorption, by 0.7 eV on average, and was usually too wide."}, "notes": ["The least direct gap is taken within one spin.", "Excitations within a partly filled d shell can absorb light far below this gap.", "Coordinates of k are in the reciprocal axes of the conventional cell.", "The remaining notes are on the crystal's structure and ground state.", "The crystal's structure is within 0.1 Å of space group C2/m.", "r²SCAN+U can choose the wrong magnetic order, or give one to a crystal that really has none.", "With a U, an order of the d orbitals can distort a crystal far more than it really does."], "values": {"band_gap_eV": 4.76, "gap_type": "between opposite spins", "valence_top_at": "zone-boundary point k = (1, 0, −0.5)", "conduction_bottom_at": "zone-boundary point k = (1, 0, 0)", "least_direct_gap_eV": 4.78, "least_direct_gap_at": "zone-boundary point k = (1, 0, −0.5)", "sizes_of_the_largest_moments_within_atomic_spheres_μB": {"Co": 2.64}}, "structure": {"cell": {"a": 19.287, "b": 5.968, "c": 12.313, "beta": 128.69}, "sites": [["Ba", "2a", 0, 0, 0], ["Ba", "2a", 0.0155, 0, 0.4922], ["Ba", "2a", 0.2111, 0, 0.4419], ["Ba", "2a", 0.5048, 0, 0.7488], ["Ba", "2a", 0.7006, 0, 0.7001], ["Ba", "2a", 0.716, 0, 0.1923], ["Co", "2a", 0.1319, 0, 0.8824], ["Co", "2a", 0.3428, 0, 0.8146], ["Co", "2a", 0.3732, 0, 0.3763], ["Co", "2a", 0.5837, 0, 0.3126], ["Co", "2a", 0.8581, 0, 0.596], ["Co", "4b", 0.3579, 0.255, 0.095], ["F", "2a", 0.2128, 0, 0.6733], ["F", "2a", 0.2436, 0, 0.2645], ["F", "2a", 0.2674, 0, 0.0103], ["F", "2a", 0.4483, 0, 0.1772], ["F", "2a", 0.4722, 0, 0.9257], ["F", "2a", 0.5033, 0, 0.5173], ["F", "2a", 0.7279, 0, 0.4372], ["F", "2a", 0.7652, 0, 0.0143], ["F", "2a", 0.9506, 0, 0.1766], ["F", "2a", 0.988, 0, 0.7573], ["F", "4b", 0.1003, 0.2617, 0.2132], ["F", "4b", 0.1038, 0.2665, 0.4471], ["F", "4b", 0.1122, 0.2306, 0.7441], ["F", "4b", 0.1155, 0.2414, 0.9776], ["F", "4b", 0.3395, 0.251, 0.6887], ["F", "4b", 0.3466, 0.2675, 0.9193], ["F", "4b", 0.3693, 0.2664, 0.271], ["F", "4b", 0.3766, 0.2523, 0.502]], "relaxed_in": "r²SCAN+U (U = 2.3 eV on Co)", "starting_structure": "a guess, made by putting other elements into another crystal's structure, and relaxing or resizing it with learned potentials"}, "ground_state": {"method": "r²SCAN+U", "program": "dft", "energy_above_hull_meV_per_atom": 2, "band_gap_eV": 3.58, "magnetic_order": "ferrimagnetic"}, "notes_on_the_results": {"notes": ["The valence top is in the minority spin, and the conduction bottom in the other.", "The remaining notes are on the crystal's structure and ground state.", "The crystal's relaxation began in space group Immm with 39 atoms in the primitive cell, and didn't keep that symmetry."]}, "run_times": {"this_property": ["HSE06 single point with band energies (39 atoms, 16 k-points, bands at 3 k-points, spin-polarised): 2.3 min on 32 vCPUs (AMD EPYC)."]}}